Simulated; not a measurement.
{"formula": "Gd3InN", "space_group": "Pm-3m", "property": "plasma frequency and Fermi velocity", "method": {"name": "r²SCAN", "program": "The DFT code and BoltzTraP2 26.3.1", "known_error": "In our tests on 28 metals, its plasma frequencies missed the measured ones by 13% in the median and were mostly too high, most of all in the magnets Fe and FeSn, at 1.7 and 2.6 times the measured."}, "notes": ["BoltzTraP2 interpolated the bands from 85 irreducible k-points. The sums over the Fermi surface are at 300 K, without spin–orbit coupling. The plasma frequency is Drude's, unscreened. All electrons are taken to have one mean free path λ, which isn't calculated. Correlations that make electrons heavier are left out.", "These are the figures of the magnetic order that is given, and can change much with that order.", "The remaining notes are on the crystal's structure and ground state.", "r²SCAN can choose the wrong magnetic order in a metal."], "values": {"plasma_frequency_eV": 2.74, "rms_fermi_velocity_1e5_m_per_s": 4.61, "resistivity_times_mean_free_path_1e-16_ohm_m2": 31.9, "spin_polarisation_of_current_percent": 84}, "structure": {"cell": {"a": 4.876}, "sites": [["Gd", "3c", 0, 0.5, 0.5], ["In", "1a", 0, 0, 0], ["N", "1b", 0.5, 0.5, 0.5]], "relaxed_in": "r²SCAN", "starting_structure": "a measured one from the Crystallography Open Database"}, "ground_state": {"method": "r²SCAN", "program": "dft", "energy_above_hull_meV_per_atom": 0, "magnetic_order": "ferromagnetic"}, "notes_on_the_results": {"notes": ["The mean plasma frequency is 2.63 eV for the majority spin and 0.77 eV for the minority spin, which add in squares. In these sums the two spins have 0.25 and 0.07 states per eV and atom, with root-mean-square velocities of 5.00 and 2.79 × 10⁵ m/s. With one relaxation time, the current's spin polarisation is 84%, in favour of the majority spin."]}, "run_times": {"this_property": ["r²SCAN single point with band energies, 2 runs (5 atoms, 1,024 k-points, spin-polarised): 27 s (bands at 40 k-points) and 32 s (bands at 85 k-points) on 4 vCPUs (AMD EPYC).", "r²SCAN single point with band energies (5 atoms, 1,024 k-points, bands at 320 k-points, spin-polarised): 15 s on 16 vCPUs (AMD EPYC).", "BoltzTraP2, band interpolation and Boltzmann transport, 2 runs (5 atoms, 11 bands): 4 s (40 irreducible k-points) and 4 s (85 irreducible k-points) on 4 vCPUs (AMD EPYC).", "Together these used 8.5 vCPU-minutes."]}}